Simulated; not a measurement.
{"material": "amorphous Sb₁₅Se₇₅Te₁₀", "nominal_atomic_percent": {"Sb": 15.0, "Se": 75.0, "Te": 10.0}, "how_its_cells_were_made": "A learned potential (a NEP) cooled 6 melts of about 100 atoms (starting temperature 1200 K) at 0.7 K/ps, under 0.3 GPa, and another, PET-MAD, annealed them. VASP, in r²SCAN+rVV10 without spin, then relaxed each glass's atoms and volume at 0 K. The melts were cooled under a load, which was chosen to bring six trial glasses near their measured densities. So fast a quench leaves more disorder than a real glass has, and the composition may really crystallise or unmix.", "cell": "Number 6 of 6. One cell's values scatter about the glass's.", "atoms_in_the_cell": {"Sb": 16, "Se": 77, "Te": 10}, "structure": {"method": "A learned potential's quench, last relaxed in r²SCAN+rVV10 by our DFT code.", "cubic_cell_side_angstrom": 14.686, "positions_angstrom": {"Sb": [[0.06, 9.31, 11.49], [4.56, 9.86, 12.04], [10.99, 10.39, 3.25], [2.04, 0.09, 7.67], [6.37, 12.83, 11.01], [9.99, 4.01, 9.03], [13.39, 1.55, 8.53], [7.19, 1.91, 7.48], [5.73, 2.54, 12.6], [1.92, 6.27, 8.98], [14.53, 3.33, 4.33], [4.51, 4.09, 5.68], [2.21, 7.08, 5.08], [13.56, 12.6, 6.02], [0.43, 10.46, 0.72], [5.27, 13.09, 7.04]], "Se": [[7.54, 1.33, 10.02], [4.34, 12.49, 1.18], [6.71, 11.11, 12.91], [7.22, 6.48, 1.45], [7.46, 7.68, 11.31], [8.19, 0.42, 2.08], [13.09, 13.84, 9.53], [1.72, 13.53, 3.65], [7.57, 11.3, 9.08], [7.48, 4.66, 9.11], [6.78, 6.64, 3.76], [11.05, 0.47, 14.66], [1.96, 4.54, 2.24], [1.16, 1.97, 9.3], [14.19, 12.83, 3.47], [11.88, 5.74, 4.27], [9.19, 7.76, 9.76], [6.69, 2.97, 4.36], [3.11, 4.97, 13.39], [4.35, 7.83, 6.46], [9.08, 13.01, 8.35], [8.13, 6.64, 7.94], [3.97, 11.82, 10.43], [12.8, 11.51, 12.39], [4.56, 5.45, 11.57], [4.64, 3.67, 0.04], [11.44, 6.83, 12.42], [9.12, 13.71, 13.98], [3.32, 1.72, 5.45], [1.15, 7.92, 0.96], [10.97, 4.25, 2.74], [7.05, 12.49, 3.68], [5.85, 8.8, 9.98], [8.18, 2.8, 13.49], [7.96, 4.9, 4.84], [9.76, 1.95, 10.58], [12.64, 2.43, 11.65], [12.75, 2.71, 2.32], [6.56, 11.83, 1.46], [12.68, 10.15, 14.55], [9.49, 1.27, 3.92], [9.52, 13.39, 11.73], [11.44, 10.25, 7.56], [4.44, 8.97, 2.64], [12.54, 0.36, 12.94], [12.71, 9.96, 5.53], [1.4, 14.0, 14.04], [9.66, 8.46, 4.41], [3.49, 4.23, 9.89], [13.99, 4.65, 14.35], [12.45, 8.79, 9.13], [13.41, 6.87, 13.76], [11.58, 0.32, 3.89], [1.85, 4.75, 6.3], [0.75, 8.41, 7.03], [14.33, 0.74, 6.23], [11.11, 13.25, 5.57], [6.3, 10.57, 4.95], [4.88, 0.01, 4.85], [3.34, 11.03, 2.8], [0.39, 0.89, 0.79], [9.37, 9.91, 0.77], [2.65, 11.75, 6.35], [9.65, 2.58, 6.9], [1.8, 1.05, 2.64], [0.0, 5.66, 3.13], [12.54, 4.13, 5.91], [5.31, 0.04, 13.43], [14.05, 5.49, 9.51], [9.71, 6.01, 13.74], [0.4, 10.83, 9.28], [4.59, 0.22, 8.8], [1.5, 10.85, 13.03], [7.87, 14.09, 6.61], [3.96, 5.3, 3.32], [2.19, 7.8, 11.14], [12.83, 8.84, 2.39]], "Te": [[8.43, 9.86, 6.16], [2.98, 0.47, 12.44], [7.53, 2.79, 1.28], [3.62, 7.94, 0.47], [0.84, 13.21, 10.08], [0.23, 3.45, 12.33], [12.75, 6.63, 7.64], [2.9, 9.68, 7.75], [10.55, 11.05, 11.33], [9.65, 7.52, 1.25]]}}, "density": {"method": "The volume that VASP's r²SCAN+rVV10 gave after the learned potential's quench.", "known_error": "It was about 4% under the measured density in 32 chalcogenide glasses and films.", "g_per_cm3": 4.88}, "thermal_conductivity": {"method": "Calculated by the harmonic theory of Allen and Feldman, in r²SCAN+rVV10 without spin, by our plane-wave PAW DFT code. That relaxed the cell's atoms again at its volume, to 0.003 eV/Å, and found its force constants by perturbation theory, at 300 eV and Γ. They were interpolated to 4×4×4 wavevectors, with the long-ranged forces of the Born charges. A mode's diffusivity sums its couplings to the others by the heat flux, and we gave that sum's delta function a Gaussian's standard deviation of 0.32 meV, which is four spacings of the lower half of the modes. The modes have Bose–Einstein statistics, and the structure is frozen at every temperature. Anharmonicity, the long free paths of sound waves, any electrons' heat and a film's interfaces are left out.", "known_error": "It usually reads low, and it failed its check on changes. For about 35 chalcogenide glasses and films at room temperature, it gave a median of about 0.75 of the measured value, and 0.6 to 1.15 for eight in ten. Most bulk selenides read about 0.7, as did Ge₂Sb₂Te₅, the best-measured film, while one laboratory's films and two Te-rich glasses mostly read high. It followed the changes among bulk Ge–Ga–Se glasses, but among like tellurides it did worse than assuming none. Other temperatures are unchecked, and many such glasses soften or crystallise below 600 K.", "at_300_k_w_per_m_k": 0.152, "along_x_y_and_z_at_300_k_w_per_m_k": [0.148, 0.159, 0.149], "by_temperature_w_per_m_k": {"100 K": 0.141, "150 K": 0.147, "200 K": 0.15, "250 K": 0.151, "300 K": 0.152, "400 K": 0.153, "500 K": 0.153, "600 K": 0.153}}, "run_times": ["r²SCAN+rVV10 relaxation, perturbation theory with a field and Allen–Feldman sums in our DFT code (103 atoms): 2,796 s on 16 vCPUs (AMD EPYC)."]}